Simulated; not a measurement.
{"formula": "ScPd9Cu2", "space_group": "P4/mmm", "property": "electric field gradients and quadrupole couplings", "method": {"name": "r²SCAN", "program": "dft", "known_error": "In our tests on 74 crystals, 83 quadrupole couplings of various elements lay typically 10% from the measured ones, and within 25% four times in five, though small ones can be far off."}, "caution": "Some of these results are doubtful; see the notes after them.", "structure": {"cell": {"a": 3.897, "c": 11.595}, "sites": [["Sc", "1a", 0, 0, 0], ["Pd", "1c", 0.5, 0.5, 0], ["Pd", "2e", 0, 0.5, 0.5], ["Pd", "2h", 0.5, 0.5, 0.3367], ["Pd", "4i", 0, 0.5, 0.1741], ["Cu", "2g", 0, 0, 0.3395]], "relaxed_in": "r²SCAN", "starting_structure": "a calculated one from the Alexandria database"}, "values": {"sites": null}, "ground_state": {"method": "r²SCAN", "program": "dft", "energy_above_hull_meV_per_atom": 25, "magnetic_order": "none"}, "notes_on_the_results": {"notes": ["The gradients are for atoms at rest. Vzz is the tensor's principal value of largest size, in 10²¹ V/m², and η its asymmetry. C_Q is the size of eQVzz/h, for ⁶³Cu, which has spin 3/2 and Q = −220 mb (Stone, IAEA, INDC(NDS)-0833, 2021). A site's number counts its element's sites in the structure's order. None is given as a value, since a gradient at Cu didn't settle.", "The gradient at Cu didn't settle, since its Vzz of about +0.04 changes by 0.09 on a coarser mesh of k-points.", "Vzz at other sites: Sc −0.37, Pd1 −9.88, Pd2 −0.93 (with η = 0.80, so of unsure sign), Pd3 +0.96, Pd4 −3.93.", "At another element's site that isn't called unsure, a coarser mesh of k-points may change the gradient by up to a quarter, or by 0.04 × 10²¹ V/m² where it is small."]}, "run_times": {"this_property": ["r²SCAN single point with electric field gradients (12 atoms, 1,024 k-points): 17 s on 16 vCPUs (AMD EPYC).", "r²SCAN single point with electric field gradients (12 atoms, 486 k-points): 49 s on 4 vCPUs (Intel Xeon).", "Together these used 7.8 vCPU-minutes."]}}